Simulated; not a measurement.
{"formula": "Cs6SI2Cl2", "space_group": "C2/m", "property": "Bader charges", "method": {"name": "r²SCAN+rVV10, with Bader's analysis of the density", "program": "our DFT code", "known_error": "In our tests on over 100 crystals, our DFT code's and VASP's mean charges of an element differed by 0.01 e in the median, and by about 0.3 e at most, in perchlorates, where our DFT code's match a calculation with all the electrons."}, "notes": ["A Bader charge is not an oxidation state: in a salt it's usually smaller, and in an alloy it also counts how the atoms share the space.", "Our own script averages the atoms' charges, and gives any maximum of the density on a bond between two like atoms of a non-metal or metalloid to those atoms.", "The values leave out spin–orbit coupling.", "The remaining notes are on the crystal's structure and ground state.", "The gap in r²SCAN+rVV10 is typically 20 to 30% too narrow, by our tests."], "values": {"mean_charges_e": {"Cs": 0.81, "S": -1.49, "I": -0.83, "Cl": -0.86}, "mean_basin_volumes_Å3": {"Cs": 41.4, "S": 45.7, "I": 63.0, "Cl": 39.9}}, "structure": {"cell": {"a": 8.75, "b": 15.025, "c": 9.286, "beta": 108.08}, "sites": [["Cs", "4i", 0.2418, 0, 0.7871], ["Cs", "8j", 0.2247, 0.1667, 0.2045], ["S", "2a", 0, 0, 0], ["I", "4h", 0, 0.1733, 0.5], ["Cl", "4g", 0, 0.3384, 0]], "relaxed_in": "r²SCAN+rVV10", "starting_structure": "a calculated one from the Alexandria database"}, "ground_state": {"method": "r²SCAN+rVV10", "program": "our DFT code", "energy_above_hull_meV_per_atom": 81, "magnetic_order": "none"}, "notes_on_the_results": {"notes": ["The basins leave out 14% of the cell, where the density is under 0.001 electrons per bohr³."]}, "run_times": {"this_property": ["Our DFT code, r²SCAN+rVV10 single point with Bader charges (11 atoms, 84 k-points): 17 s on 16 vCPUs (Intel Xeon)."]}}